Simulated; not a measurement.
{"formula": "MgCd4Se5", "space_group": "R3m", "property": "Seebeck coefficient against doping and temperature", "of": {"carriers": "holes"}, "method": {"name": "Boltzmann equation at a constant relaxation time, on r²SCAN's bands with spin–orbit coupling and without rVV10", "program": "The DFT code and BoltzTraP2 26.3.1", "known_error": "In our only tests with gaps over 1 eV in r²SCAN, on three oxides and TiCoSb, whose gaps reach 2.2 eV, it fell short of all 14 measured coefficients, typically by a third. Our checks add no k-points between the lines that a note describes, so a value can occasionally be off by several times what they show, above all where many bands cross near an edge, as in a supercell."}, "notes": ["Each mass is that of one parabolic band with as many holes and the same conductivity or Seebeck coefficient.", "The values without an axis are for grains of all orientations side by side.", "While one sign of carrier conducts, the coefficient depends on how the relaxation time changes with energy, and not on its length. The second set of values has scattering in proportion to the density of states, which in doped crystals missed measurements by more, nearly always falling short, and sometimes had the wrong sign.", "Doping only moves the Fermi level in the static crystal's bands, which is crude at 10²¹ per cm³. Phonon drag and polarons are left out, and whether the crystal can be so doped or so heated isn't calculated.", "The remaining notes are on the crystal's structure and ground state.", "The gap in r²SCAN+rVV10 is typically 20 to 30% too narrow, by our tests."], "values": {"net_doping_per_cm3": [1e+18, 1e+19, 1e+20, 1e+21], "seebeck_coefficient_microvolt_per_K": {"300 K": [456, 264, 114, 45], "600 K": [579, 384, 206, 92], "900 K": [658, 464, 276, 134]}, "seebeck_coefficient_with_scattering_by_density_of_states_microvolt_per_K": {"300 K": [393, 202, 58, 19], "600 K": [499, 303, 127, 37], "900 K": [519, 369, 184, 60]}, "seebeck_coefficient_by_axis_microvolt_per_K": {"a": {"300 K": [452, 259, 109, 42], "600 K": [574, 378, 202, 88], "900 K": [654, 458, 271, 130]}, "c": {"300 K": [576, 384, 174, 72], "600 K": [645, 447, 247, 124], "900 K": [704, 514, 319, 163]}}, "conductivity_over_relaxation_time_1e18_per_ohm_m_s": {"300 K": [0.034, 0.33, 2.5, 18], "600 K": [0.025, 0.25, 2.2, 18], "900 K": [0.022, 0.21, 2.1, 18]}, "conductivity_over_relaxation_time_by_axis_1e18_per_ohm_m_s": {"a": {"300 K": [0.05, 0.47, 3.5, 25], "600 K": [0.035, 0.34, 3.1, 24], "900 K": [0.029, 0.29, 2.8, 23]}, "c": {"300 K": [0.0034, 0.036, 0.57, 5.8], "600 K": [0.0053, 0.054, 0.59, 6.4], "900 K": [0.006, 0.06, 0.62, 6.8]}}, "undoped_seebeck_coefficient_microvolt_per_K": {"600 K": -816, "900 K": -558}, "undoped_seebeck_coefficient_with_scattering_by_density_of_states_microvolt_per_K": {"600 K": -1023, "900 K": -681}, "undoped_seebeck_coefficient_by_axis_microvolt_per_K": {"a": {"600 K": -734, "900 K": -509}, "c": {"600 K": -1022, "900 K": -682}}, "undoped_conductivity_over_relaxation_time_1e18_per_ohm_m_s": {"600 K": 2.7e-05, "900 K": 0.0025}, "undoped_conductivity_over_relaxation_time_by_axis_1e18_per_ohm_m_s": {"a": {"600 K": 2.9e-05, "900 K": 0.0027}, "c": {"600 K": 2.3e-05, "900 K": 0.0022}}, "undoped_carriers_of_each_sign_per_cm3": {"600 K": 120000000000000.0, "900 K": 1.3e+16}, "fermi_level_below_the_valence_band_top_eV": {"300 K": [-0.08, -0.01, 0.07, 0.28], "600 K": [-0.22, -0.1, 0.04, 0.27], "900 K": [-0.39, -0.21, -0.02, 0.24]}, "conductivity_mass_in_electron_masses": {"300 K": [0.82, 0.86, 1.1, 1.5], "600 K": [1.1, 1.1, 1.3, 1.6], "900 K": [1.3, 1.3, 1.4, 1.6]}, "seebeck_mass_in_electron_masses": {"300 K": [0.75, 0.76, 0.91, 1.5], "600 K": [0.97, 0.99, 1.1, 1.6], "900 K": [1.2, 1.2, 1.3, 1.7]}, "highest_power_factor_over_relaxation_time_1e10_W_per_m_K2_s": {"300 K": 4.0, "600 K": 15, "900 K": 32}, "doping_at_that_power_factor_per_cm3": {"300 K": 6e+20, "600 K": 1e+21, "900 K": 1e+21}, "seebeck_coefficient_at_that_power_factor_microvolt_per_K": {"300 K": 57, "600 K": 92, "900 K": 134}, "with_a_coefficient_of_at_least_100_microvolt_per_K": {"highest_power_factor_over_relaxation_time_1e10_W_per_m_K2_s": {"300 K": 3.3, "600 K": 15}, "doping_at_that_power_factor_per_cm3": {"300 K": 1e+20, "600 K": 8e+20}, "seebeck_coefficient_at_that_power_factor_microvolt_per_K": {"300 K": 101, "600 K": 100}}, "gap_of_these_bands_eV": 1.22}, "structure": {"cell": {"a": 4.292, "c": 52.504}, "sites": [["Mg", "3a", 0, 0, 0], ["Cd", "3a", 0, 0, 0.1998], ["Cd", "3a", 0, 0, 0.3982], ["Cd", "3a", 0, 0, 0.6005], ["Cd", "3a", 0, 0, 0.7991], ["Se", "3a", 0, 0, 0.1495], ["Se", "3a", 0, 0, 0.3478], ["Se", "3a", 0, 0, 0.5503], ["Se", "3a", 0, 0, 0.7488], ["Se", "3a", 0, 0, 0.9512]], "relaxed_in": "r²SCAN+rVV10", "starting_structure": "a calculated one from the Alexandria database"}, "ground_state": {"method": "r²SCAN+rVV10", "program": "dft", "energy_above_hull_meV_per_atom": 7, "magnetic_order": "none"}, "notes_on_the_results": {"notes": ["The bands have a gap of 1.22 eV, against a gap of 1.33 eV without spin–orbit coupling.", "The sums count the calculated bands' states within 1.2 eV of the band edges, with BoltzTraP2's limit on the Fermi function's argument (fd._FD_XMAX) set to 60. For the second set, our script finds the mean squared velocity at each energy in bins of 0.005 meV, on up to eight randomly shifted k-meshes.", "BoltzTraP2 interpolated the bands from 432 k-points that symmetry leaves distinct, and misses further points near the edges by about 1 meV. The crystal's lattice planes lie up to 17.5 Å apart, so each k-point near a band edge was put on a line of 16 across the zone, at right angles to those planes. As a check, the sums were repeated with lines of half as many, and with a Fourier series that is smoother from one line to the next, each time with other random shifts. That changes the given tables of Seebeck coefficients and conductivities by 3% or less, with a coefficient's size taken as at least 86 μV/K and at most 500.", "At 900 K and light doping, the undoped crystal's own electrons and holes shrink the second set's values. Those values then hang on the gap.", "The undoped values hang on the gap, and the coefficient above all on the assumption that electrons and holes have the same relaxation time. At 600 and 900 K they hold only for a perfect crystal, since a real one's defects can outnumber so few carriers. At 300 K so few carriers cross the gap that they aren't given.", "The highest power factor is sought among the dopings of 10¹⁷ to 10²¹ per cm³ that give the coefficient the carriers' own sign, and leave the Fermi level within 0.5 eV of the gap. At 600 and 900 K it is still rising at one of those limits. At 300 and 600 K its coefficient is under 100 μV/K in size, so the carriers' own conduction of heat would leave a poor thermoelectric."]}, "run_times": {"this_property": ["r²SCAN single point, 2 runs (10 atoms): 8 s (49 k-points) and 16 s (169 k-points) on 4 vCPUs (AMD EPYC).", "r²SCAN single point with band energies, 2 runs (10 atoms, 49 k-points): 11 s (bands at 3 k-points) and 13 s (bands at 28 k-points) on 4 vCPUs (AMD EPYC).", "r²SCAN+SOC single point with band energies, 5 runs (10 atoms, 49 k-points): from 21 s (bands at 15 k-points) to 8.3 min (bands at 188 k-points) on 16 vCPUs, summing to 11 min.", "r²SCAN+SOC single point with band energies (10 atoms, 49 k-points, bands at 3 k-points): 36 s on 4 vCPUs (AMD EPYC).", "BoltzTraP2, band interpolation and Boltzmann transport, 3 runs (10 atoms, 26 bands): from 58 s to 88 s (both of those: 432 irreducible k-points) on 4 vCPUs (Intel Xeon), summing to 3.5 min.", "Together these used 3.3 vCPU-hours."]}}